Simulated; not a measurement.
{"formula": "CaZrAs", "space_group": "P4/nmm", "property": "Bader charges", "method": {"name": "r²SCAN, with Bader's analysis of the density", "program": "our DFT code", "known_error": "In our tests on over 100 crystals, our DFT code's and VASP's mean charges of an element differed by 0.01 e in the median, and by about 0.3 e at most, in perchlorates, where our DFT code's match a calculation with all the electrons."}, "notes": ["A Bader charge is not an oxidation state: in a salt it's usually smaller, and in an alloy it also counts how the atoms share the space.", "Our own script averages the atoms' charges, and gives any maximum of the density on a bond between two like atoms of a non-metal or metalloid to those atoms.", "Electrons between the atoms, as in an electride, count as an atom's unless the density has a maximum there."], "values": {"mean_charges_e": {"Ca": 1.36, "Zr": 0.59, "As": -1.95}, "mean_basin_volumes_Å3": {"Ca": 14.8, "Zr": 20.0, "As": 35.4}}, "structure": {"origin_choice": 2, "cell": {"a": 4.2, "c": 7.944}, "sites": [["Ca", "2c", 0.25, 0.25, 0.3492], ["Zr", "2a", 0.75, 0.25, 0], ["As", "2c", 0.25, 0.25, 0.7442]], "relaxed_in": "r²SCAN", "starting_structure": "a calculated one from the Alexandria database"}, "ground_state": {"method": "r²SCAN", "program": "our DFT code", "energy_above_hull_meV_per_atom": 67, "magnetic_order": "none"}, "run_times": {"this_property": ["Our DFT code, r²SCAN single point with Bader charges (6 atoms, 648 k-points): 15 s on 4 vCPUs (AMD EPYC)."]}}